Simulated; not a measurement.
{"formula": "YPd4CuGa2", "space_group": "R-3m", "property": "optical response and colour of a metal", "method": {"name": "r²SCAN", "program": "dft", "known_error": "In our tests on 21 metals, its reflectance near 633 nm missed the measured one by 4 percentage points in the median, but by 19 to 28 in copper, TiN and AuAl₂, and in an earlier test by 38 in VN."}, "notes": ["The spectrum is that of independent particles, without local fields or spin–orbit coupling. The free electrons' damping isn't calculated, but taken as 0.1 eV. The transitions between bands are smeared by 0.1 eV, and their lifetimes, which would smooth peaks and dips, are left out.", "A reflectance is a flat surface's at normal incidence, and the colour is that of its mirror reflection in daylight. They and ε are means over polarisations. The film is free-standing and has that mean ε, and the sunlight is AM1.5G. The sphere is far smaller than the wavelength, and a value for a range is a mean over photon energy.", "The lowest plasmon is taken as the first energy at which ε₁ rises through zero with an ε₂ under 2, or under 5 if that zero is sharp. The strongest peak of energy loss can lie far higher. Over 8 eV ε₁ often grazes zero, so the plasmon can be many eV wide, and another zero could have counted. Its energy hasn't been tested against measurement."], "structure": {"cell": {"a": 4.302, "c": 24.279}, "sites": [["Y", "3a", 0, 0, 0], ["Pd", "6c", 0, 0, 0.1291], ["Pd", "6c", 0, 0, 0.3983], ["Cu", "3b", 0, 0, 0.5], ["Ga", "6c", 0, 0, 0.24]], "relaxed_in": "r²SCAN", "starting_structure": "a calculated one from the Alexandria database"}, "values": {"unscreened_plasma_energy_of_free_electrons_eV": 5.5, "least_unscreened_plasma_energy_over_polarisations_eV": 4.23, "polarisation_of_plasmon_and_onset": "across c", "lowest_plasmon_eV": 12.33, "interband_onset_eV": null, "reflectance_percent": {"450 nm": 49, "550 nm": 51, "633 nm": 61, "650 nm": 64}, "permittivity_at_633_nm": {"ε1": -7.3, "ε2": 11}, "interband_ε2": {"0.5 eV": 79, "0.75 eV": 38, "1 eV": 25, "1.25 eV": 20, "1.5 eV": 17, "2 eV": 10, "3 eV": 7.9, "5 eV": 6.5}, "plasmonic_quality_−ε1/ε2_at_633_nm": 0.69, "colour_CIELAB": {"L*": 78, "a*": 5, "b*": 5, "C*": 7}, "sunlight_absorbed_by_an_opaque_piece_percent": 34, "daylight_through_a_10_nm_film_percent": 38, "width_of_hyperbolic_range_eV": 0.0, "absorption_of_a_small_sphere_in_water_um2_per_um3": {"400 to 700 nm": 26, "700 to 1350 nm": 4.5}, "mean_interband_ε2_from_800_to_2500_nm": 31}, "ground_state": {"method": "r²SCAN", "program": "dft", "energy_above_hull_meV_per_atom": 82, "magnetic_order": "none"}, "notes_on_the_results": {"notes": ["The free electrons' plasma energy is 5.50 eV (6.0 across c and 4.2 along c). The plasmon is given for light polarised across c, where the crystal conducts best. That polarisation's ε₁ first rises through zero at 3.18 eV, but with an ε₂ of 7.8 that is too damped to count as a plasmon. The lowest zero that is sharp, or has little loss, is the plasmon at 12.33 eV.", "For light polarised across c, the ε₂ of the transitions between bands is already over 1 at 0.3 eV, the lowest energy that is looked at, so no onset is given. A clear window, in which it stays under 1 just above the plasmon, is looked for only where the plasmon lies under 5 eV.", "At 633 nm, depending on the polarisation, it reflects 60% across c and 64% along c, a contrast of 4 points.", "The absorption of a small sphere of it in water has no strong, clear peak between 0.5 and 5 eV, but rises to 68 μm² per μm³ by 5 eV. The sphere's plasmon needs ε₁ near −3.5 and a small ε₂.", "From 5.31 eV to 6.88 eV, ε₁ is negative for one polarisation and positive for another, and that is the widest of several such stretches. But to count as hyperbolic it has to be larger in size than ε₂ in both, and no such range is 0.05 eV wide. Within that stretch it comes nearest at 5.80 eV, where ε is −1.1 + 5.0i across c and 0.70 + 4.4i along c."]}, "run_times": {"this_property": ["r²SCAN single point with independent-particle optics (8 atoms, 500 k-points, 131 bands, k·p interpolation between the k-points): 95 s on 4 vCPUs (AMD EPYC)."]}}